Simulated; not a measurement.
{"formula": "K3Er3ZrS8", "space_group": "R-3m", "property": "Bader charges", "method": {"name": "r²SCAN+rVV10, with Bader's analysis of the density", "program": "our DFT code", "known_error": "In our tests on ten compounds of lanthanides with 4f in the core, our DFT code's charge on the lanthanide was 0.03 to 0.08 e higher than VASP's, and no other element's differed by more."}, "notes": ["Sites are numbered by element in the order of the structure's list, and are given only where an element's atoms differ by 0.05 e or more.", "A Bader charge is not an oxidation state: in a salt it's usually smaller, and in an alloy it also counts how the atoms share the space.", "Our own script averages the atoms' charges, and gives any maximum of the density on a bond between two like atoms of a non-metal or metalloid to those atoms.", "The remaining notes are on the crystal's structure and ground state.", "Er is calculated as trivalent, with its 4f electrons held in the core, so their moment and levels are left out. Its PAW file is pslibrary's, regenerated with an added f projector that was set by agreement with VASP.", "The gap in r²SCAN+rVV10 is usually too narrow, but the 4f levels that are left out, above all Pr's and Tb's, can really lie inside a wide gap, and make the real one narrower still."], "structure": {"cell": {"a": 7.804, "c": 22.124}, "sites": [["K", "9d", 0.5, 0, 0.5], ["Er", "9e", 0.5, 0, 0], ["Zr", "3a", 0, 0, 0], ["S", "6c", 0, 0, 0.2662], ["S", "18h", 0.1601, 0.8399, 0.0651]], "relaxed_in": "r²SCAN+rVV10", "starting_structure": "a calculated one from the Alexandria database"}, "values": {"mean_charges_e": {"K": 0.82, "Er": 1.97, "Zr": 2.24, "S": -1.32}, "charges_of_unlike_sites_e": {"S1": -1.37, "S2": -1.31}, "mean_basin_volumes_Å3": {"K": 21.1, "Er": 14.7, "Zr": 12.6, "S": 32.4}}, "ground_state": {"method": "r²SCAN+rVV10", "program": "our DFT code", "energy_above_hull_meV_per_atom": 0, "magnetic_order_without_4f_moments": "none"}, "notes_on_the_results": {"notes": ["The basins leave out 2% of the cell, where the density is under 0.001 electrons per bohr³."]}, "run_times": {"this_property": ["Our DFT code, r²SCAN+rVV10 single point with Bader charges (15 atoms, 100 k-points): 19 s on 4 vCPUs (AMD EPYC)."]}}